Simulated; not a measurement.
{"formula": "MnF4", "space_group": "Cmce", "property": "effective masses", "method": {"name": "r²SCAN+U+rVV10 without spin–orbit coupling or phonons, as the bare bands' conductivity masses, averaged over each edge's carriers at 300 K", "program": "The DFT code and BoltzTraP2 26.3.1"}, "notes": ["The layers lie in the ac plane.", "A carrier's mass is the harmonic mean over directions.", "The distance to the next band is the least at one k-point, among the states within 0.1 eV of the edge.", "The moments are held in their order, which a real crystal may have lost at 300 K. Another order, even of nearly the same energy, can halve or double a heavy mass.", "Values are capped at 50 mₑ. A heavier mass is only rough, and the interpolation's noise can make it far too light.", "These masses can depend strongly on the U, and with the same U two codes differed by a quarter in one of our tests. Real carriers in such a crystal may hop as small polarons, which are left out.", "Coordinates of k are in the reciprocal axes of the conventional cell.", "The remaining notes are on the crystal's structure and ground state.", "In our tests on five chlorides and bromides, the gap in r²SCAN with a U was up to 1.5 eV too narrow. We have tested no fluoride, whose gap may be several eV too narrow.", "r²SCAN+U+rVV10 can choose the wrong magnetic order, or give one to a crystal that really has none."], "caution": "Some of these results are doubtful; see the notes after them.", "structure": {"cell": {"a": 5.269, "b": 9.44, "c": 4.481}, "sites": [["Mn", "4a", 0, 0, 0], ["F", "8e", 0.25, 0.0749, 0.25], ["F", "8f", 0, 0.1564, 0.7977]], "relaxed_in": "r²SCAN+U+rVV10 (U = 1.7 eV on Mn)", "starting_structure": "a calculated one from the Materials Project"}, "values": {"electron_mass_mₑ": 2.5, "electron_masses_by_direction_mₑ": {"along c": 1.7, "along a": 1.7, "along b": "over 50"}, "electron_mass_within_layers_mₑ": 1.7, "electron_density_of_states_mass_mₑ": 4.4, "effective_density_of_conduction_states_at_300_K_per_cm3": 2.3e+20, "conduction_bottom_at": "zone-boundary point k = (0, 1, 0)", "distance_to_the_next_conduction_band_of_its_spin_eV": 1.4, "hole_mass_mₑ": 4.5, "hole_masses_by_direction_mₑ": {"along a": 1.9, "along c": 8.9, "along b": 41}, "hole_mass_within_layers_mₑ": 3.1, "hole_density_of_states_mass_mₑ": 8.0, "effective_density_of_valence_states_at_300_K_per_cm3": 5.6e+20, "valence_top_at": "zone-boundary point k = (0, 1, 0.5)", "distance_to_the_next_valence_band_of_its_spin_eV": 0.28}, "ground_state": {"method": "r²SCAN+U+rVV10", "program": "dft", "energy_above_hull_meV_per_atom": 55, "magnetic_order": "antiferromagnetic"}, "notes_on_the_results": {"notes": ["Electrons, whose edge lies at the zone-boundary point k = (0, 1, 0): 1.68 mₑ along c, 1.72 along a and 100 along b, with a harmonic mean of 2.53. Within the layers the mass runs from 1.68 mₑ along c to 1.72 along a, with a harmonic mean of 1.70. Their density-of-states mass, with all bands and valleys, is 4.42 mₑ. At the edge's own wavevector, the next band of its spin lies 1.47 eV higher. Among the states within 0.1 eV of the edge, that vertical distance falls to about 1.40 eV.", "The gap of these bands, 1.48 eV, is well under HSE06's, 2.96, but HSE06 can overstate the gaps of such compounds, so either may be the nearer.", "The remaining notes are on the crystal's structure and ground state.", "The crystal's relaxation began in space group P2_1/c with 10 atoms in the primitive cell, and ended within 0.03 Å of the higher symmetry of space group Cmce.", "The crystal lies 55 meV per atom above another structure of this formula, one from the Materials Project in space group I4_1/a."], "on_the_method": {"known_error": "We have no test on magnets or on bands as narrow as its holes', whose masses depend strongly on the functional and the U, and whose real carriers often hop as small polarons."}}, "run_times": {"this_property": ["r²SCAN+U+rVV10 single point with band energies, 5 runs (10 atoms, 336 k-points, spin-polarised): from 21 s (bands at 265 k-points) to 41 s (bands at 304 k-points) on 16 vCPUs (Intel Xeon), summing to 2.6 min.", "BoltzTraP2, band interpolation and Boltzmann transport (10 atoms, 8 bands, 782 irreducible k-points): 28 s on 4 vCPUs (AMD EPYC).", "Together these used 44 vCPU-minutes."]}}